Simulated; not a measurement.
{"formula": "Tl2AlF5", "space_group": "Cmcm", "property": "Seebeck coefficient against doping and temperature", "of": {"carriers": "electrons"}, "method": {"name": "Boltzmann equation at a constant relaxation time, on r²SCAN's bands with spin–orbit coupling", "program": "The DFT code and BoltzTraP2 26.3.1", "known_error": "In our only tests with gaps over 1 eV in r²SCAN, on three oxides and TiCoSb, whose gaps reach 2.2 eV, it fell short of all 14 measured coefficients, typically by a third."}, "notes": ["BoltzTraP2 interpolated the bands from 135 k-points that symmetry leaves distinct, and misses further points near the edges by about 1 meV.", "Each mass is that of one parabolic band with as many electrons and the same conductivity or Seebeck coefficient.", "The values without an axis are for grains of all orientations side by side.", "While one sign of carrier conducts, the coefficient depends on how the relaxation time changes with energy, and not on its length. The second set of values has scattering in proportion to the density of states, which in doped crystals missed measurements by more, nearly always falling short, and sometimes had the wrong sign.", "Doping only moves the Fermi level in the static crystal's bands, which is crude at 10²¹ per cm³. Phonon drag and polarons are left out, and whether the crystal can be so doped or so heated isn't calculated.", "The remaining notes are on the crystal's structure and ground state.", "Without spin–orbit coupling, the gap in r²SCAN of a halide of Tl or Pb is typically about 10% too narrow.", "With spin–orbit coupling a gap in r²SCAN is usually too narrow, so it needn't be nearer the real one than the gap without."], "structure": {"cell": {"a": 8.831, "b": 8.832, "c": 7.456}, "sites": [["Tl", "8g", 0.2494, 0.2521, 0.25], ["Al", "4a", 0, 0, 0], ["F", "4c", 0, 0.0043, 0.25], ["F", "8e", 0.203, 0, 0], ["F", "8f", 0, 0.203, 0.5049]], "relaxed_in": "r²SCAN", "starting_structure": "a calculated one from the Materials Project"}, "values": {"net_doping_per_cm3": [1e+18, 1e+19, 1e+20, 1e+21], "seebeck_coefficient_microvolt_per_K": {"300 K": [-475, -282, -124, -37], "600 K": [-586, -390, -206, -68], "900 K": [-647, -450, -258, -95]}, "seebeck_coefficient_with_scattering_by_density_of_states_microvolt_per_K": {"300 K": [-414, -223, -72, -22], "600 K": [-514, -318, -143, -38], "900 K": [-576, -379, -193, -52]}, "seebeck_coefficient_by_axis_microvolt_per_K": {"a": {"300 K": [-471, -277, -115, -35], "600 K": [-575, -378, -195, -63], "900 K": [-636, -438, -247, -88]}, "b": {"300 K": [-471, -277, -115, -35], "600 K": [-575, -378, -195, -63], "900 K": [-635, -438, -247, -87]}, "c": {"300 K": [-490, -298, -147, -40], "600 K": [-614, -417, -230, -75], "900 K": [-672, -474, -280, -105]}}, "conductivity_over_relaxation_time_1e18_per_ohm_m_s": {"300 K": [0.036, 0.36, 3.6, 37], "600 K": [0.036, 0.36, 3.6, 36], "900 K": [0.036, 0.36, 3.6, 34]}, "conductivity_over_relaxation_time_by_axis_1e18_per_ohm_m_s": {"a": {"300 K": [0.041, 0.41, 3.9, 34], "600 K": [0.038, 0.38, 3.7, 33], "900 K": [0.036, 0.36, 3.6, 31]}, "b": {"300 K": [0.041, 0.41, 3.9, 34], "600 K": [0.039, 0.38, 3.7, 33], "900 K": [0.036, 0.36, 3.6, 31]}, "c": {"300 K": [0.025, 0.26, 2.9, 43], "600 K": [0.031, 0.31, 3.4, 42], "900 K": [0.035, 0.35, 3.7, 41]}}, "fermi_level_above_the_conduction_band_bottom_eV": {"300 K": [-0.08, -0.01, 0.08, 0.34], "600 K": [-0.21, -0.09, 0.05, 0.33], "900 K": [-0.37, -0.19, 0.0, 0.31]}, "conductivity_mass_in_electron_masses": {"300 K": [0.79, 0.79, 0.79, 0.77], "600 K": [0.78, 0.78, 0.78, 0.79], "900 K": [0.78, 0.78, 0.78, 0.82]}, "seebeck_mass_in_electron_masses": {"300 K": [0.87, 0.88, 1.0, 1.2], "600 K": [1.0, 1.0, 1.1, 1.2], "900 K": [1.1, 1.1, 1.1, 1.1]}, "highest_power_factor_over_relaxation_time_1e10_W_per_m_K2_s": {"300 K": 6.1, "600 K": 20, "900 K": 34}, "doping_at_that_power_factor_per_cm3": {"300 K": 3e+20, "600 K": 4e+20, "900 K": 5e+20}, "seebeck_coefficient_at_that_power_factor_microvolt_per_K": {"300 K": -82, "600 K": -112, "900 K": -139}, "with_a_coefficient_of_at_least_100_microvolt_per_K": {"highest_power_factor_over_relaxation_time_1e10_W_per_m_K2_s": {"300 K": 6.0}, "doping_at_that_power_factor_per_cm3": {"300 K": 2e+20}, "seebeck_coefficient_at_that_power_factor_microvolt_per_K": {"300 K": -100}}, "gap_of_these_bands_eV": 4.11}, "ground_state": {"method": "r²SCAN", "program": "dft", "energy_above_hull_meV_per_atom": 12, "magnetic_order": "none"}, "notes_on_the_results": {"notes": ["The bands have a gap of 4.11 eV, against a gap of 4.25 eV without spin–orbit coupling.", "Within 0.3 eV of their bottom, the conduction bands have minima at the zone-boundary point k = (0, 1, 0) (one valley) and at Γ (one valley, 0.09 eV higher). Here k is in the reciprocal axes of the conventional cell. Valleys with a barrier of under 15 meV between them count as one.", "The highest power factor is sought among the dopings of 10¹⁷ to 10²¹ per cm³ that give the coefficient the carriers' own sign, and leave the Fermi level within 0.5 eV of the gap. At 300 K its coefficient is under 100 μV/K in size, so the carriers' own conduction of heat would leave a poor thermoelectric.", "The remaining notes are on the crystal's structure and ground state.", "The crystal's structure is within 0.1 Å of space group P4/mmm."]}, "run_times": {"this_property": ["r²SCAN+SOC single point with band energies, 3 runs (16 atoms, 32 k-points): from 14 s (bands at 34 k-points) to 47 s (bands at 97 k-points) on 16 vCPUs, summing to 76 s.", "BoltzTraP2, band interpolation and Boltzmann transport (16 atoms, 8 bands, 135 irreducible k-points): 3 s on 4 vCPUs (Intel Xeon).", "BoltzTraP2, band interpolation and search for valleys (16 atoms, 8 bands, 135 irreducible k-points): 2 s on 4 vCPUs (Intel Xeon).", "Together these used 21 vCPU-minutes."]}}